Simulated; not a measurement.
{"formula": "YbOBr", "space_group": "P4/nmm", "property": "infrared spectrum", "method": {"name": "PBEsol+U (U = 5.4 eV on Yb), from the harmonic vibrations at Γ and the Born charges", "program": "dft", "known_error": "In our tests of r²SCAN on 200 measured infrared and Raman lines of 41 crystals, half of the frequencies were within 1.6% and nine in ten within 7%, soft ones worst, but no intensity was compared with a measurement; none of those tests was on a magnet or was in PBEsol+U."}, "notes": ["By symmetry, the optical modes are 2A1g + B1g + 3Eg, seen in Raman spectra alone; and 2A2u + 2Eu, seen in infrared spectra alone.", "Only a few kinds of bond are examined in naming a mode's motion, so it may also stretch others.", "The lines are at their harmonic, transverse frequencies. Stability away from Γ wasn't calculated. Intensities are areas, averaged over directions and for a mole of the formula as it's written. A relative one has the largest as 100, and is null where symmetry forbids the line. Brackets give the direction of the field that is absorbed. Only the main shares of the kinetic energy are given.", "The remaining notes are on the crystal's structure and ground state.", "r²SCAN binds trivalent Yb too weakly, by about 0.6 eV for each Yb atom beyond its usual error, and divalent YbCl₂ by 0.4, in our tests against measurement. It also puts Yb's filled 4f levels too high, which narrows the gap of a compound of divalent Yb or closes it.", "The ground state's two gaps alone don't show whether spin–orbit coupling has inverted the bands.", "Beside the open 4f shell of trivalent Ce, Eu or Yb, the gap in r²SCAN+rVV10 usually opens at the 4f levels, and was 4 to 8 times too narrow in our tests on five oxides.", "r²SCAN+rVV10 can choose the wrong magnetic order, or give one to a crystal that really has none."], "caution": "Some of these results are doubtful; see the notes after them.", "structure": {"origin_choice": 2, "cell": {"a": 3.746, "c": 8.318}, "sites": [["Yb", "2c", 0.25, 0.25, 0.1362], ["O", "2a", 0.75, 0.25, 0], ["Br", "2c", 0.25, 0.25, 0.6687]], "relaxed_in": "r²SCAN+rVV10", "starting_structure": "a measured one from the Crystallography Open Database"}, "values": {"infrared_active_lines": 4, "strongest_line_cm-1": 387, "its_intensity_km_per_mol": 1128, "total_intensity_km_per_mol": 1471, "highest_polar_longitudinal_frequency_cm-1": 573, "lines": [{"frequency_cm-1": 61, "symmetry": "Eg", "relative_intensity": null, "raman_active": true, "kinetic_energy": "Br 100%"}, {"frequency_cm-1": 62, "symmetry": "Eu (⊥ c)", "relative_intensity": 10, "raman_active": false, "kinetic_energy": "Br 70%, Yb 29%"}, {"frequency_cm-1": 111, "symmetry": "Eg", "relative_intensity": null, "raman_active": true, "kinetic_energy": "Yb 99%"}, {"frequency_cm-1": 117, "symmetry": "A1g", "relative_intensity": null, "raman_active": true, "kinetic_energy": "Br 90%"}, {"frequency_cm-1": 130, "symmetry": "A2u (∥ c)", "relative_intensity": 2, "raman_active": false, "kinetic_energy": "Br 70%, Yb 29%"}, {"frequency_cm-1": 185, "symmetry": "A1g", "relative_intensity": null, "raman_active": true, "kinetic_energy": "Yb 90%"}, {"frequency_cm-1": 387, "symmetry": "Eu (⊥ c)", "relative_intensity": 100, "raman_active": false, "kinetic_energy": "O 93%", "motion": "stretches Yb–O"}, {"frequency_cm-1": 397, "symmetry": "B1g", "relative_intensity": null, "raman_active": true, "kinetic_energy": "O 100%", "motion": "stretches Yb–O"}, {"frequency_cm-1": 529, "symmetry": "A2u (∥ c)", "relative_intensity": 19, "raman_active": false, "kinetic_energy": "O 93%", "motion": "stretches Yb–O"}, {"frequency_cm-1": 557, "symmetry": "Eg", "relative_intensity": null, "raman_active": true, "kinetic_energy": "O 99%", "motion": "stretches Yb–O"}]}, "ground_state": {"method": "r²SCAN+rVV10", "program": "dft", "energy_above_hull_meV_per_atom": 5, "magnetic_order": "ferromagnetic", "kind_of_order_is_decided_in_this_method": false}, "notes_on_the_results": {"notes": ["In r²SCAN+rVV10 the gap is under 0.3 eV, so the crystal was relaxed again in PBEsol+U, with a U of 5.4 eV on Yb. These results are for that crystal, and the structure that is given is the one from which it began. The new cell is 1.8% larger, and its gap on the k-mesh is 0.97 eV.", "The Born charges, as means over directions and each element's atoms, are 3.73 for Yb, −2.47 for O and −1.26 for Br. A line's dipole needn't follow from the mean Born charges, since their principal values run from 2.54 to 4.33 for Yb, from −2.83 to −1.76 for O and from −1.50 to −0.78 for Br.", "Spin–orbit coupling may invert the bands, and these values, which leave it out, could then be far off.", "The remaining notes are on the crystal's structure and ground state.", "The crystal lies 5 meV per atom above another structure of this formula, one built by analogy with a form of YbOCl, in space group R-3m.", "The magnetic order is undecided, since the lowest states are too close to rank with confidence."]}, "run_times": {"this_property": ["PBEsol+U single point, 5 runs (6 atoms, spin-polarised): from 4 s (75 k-points, light settings) to 23 s (512 k-points) on 4 vCPUs (AMD EPYC), summing to 49 s.", "PBEsol+U search for the lowest filling of the orbitals, 2 runs (6 atoms, spin-polarised, light settings): 4 s (18 k-points) and 34 s (32 k-points) on 4 vCPUs (AMD EPYC).", "PBEsol+U relaxation, 2 runs (6 atoms, spin-polarised): 25 s (294 k-points, 2 steps) and 83 s (192 k-points, 11 steps) on 4 vCPUs (AMD EPYC).", "PBEsol+U single point with band energies, 2 runs (6 atoms, 294 k-points, spin-polarised): 14 s (bands at 6 k-points) and 24 s (bands at 122 k-points) on 4 vCPUs (AMD EPYC).", "PBEsol+U DFPT Γ-point phonons, permittivity and Born charges with their ground state (6 atoms, 196 k-points, 784-point k-mesh for the field's response in a reduced basis, 2,592-point k-mesh for the sum of the electric susceptibility, spin-polarised): 2.7 min on 16 vCPUs (AMD EPYC).", "Together these used 59 vCPU-minutes."]}}